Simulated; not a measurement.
{"formula": "Ba4In6Bi7", "space_group": "Im-3m", "property": "plasma frequency and Fermi velocity", "method": {"name": "r²SCAN+rVV10", "program": "The DFT code and BoltzTraP2 26.3.1", "known_error": "In our tests on 28 metals, its plasma frequencies missed the measured ones by 13% in the median and were mostly too high, most of all in the magnets Fe and FeSn, at 1.7 and 2.6 times the measured."}, "notes": ["BoltzTraP2 interpolated the bands from 256 irreducible k-points. The sums over the Fermi surface are at 300 K, without spin–orbit coupling. The plasma frequency is Drude's, unscreened. All electrons are taken to have one mean free path λ, which isn't calculated. Correlations that make electrons heavier are left out."], "structure": {"cell": {"a": 10.429}, "sites": [["Ba", "8c", 0.25, 0.25, 0.25], ["In", "12e", 0.3218, 0, 0], ["Bi", "2a", 0, 0, 0], ["Bi", "12d", 0.25, 0, 0.5]], "relaxed_in": "r²SCAN+rVV10", "starting_structure": "a calculated one from the Alexandria database"}, "values": {"plasma_frequency_eV": 2.95, "rms_fermi_velocity_1e5_m_per_s": 6.67, "resistivity_times_mean_free_path_1e-16_ohm_m2": 41.5}, "ground_state": {"method": "r²SCAN+rVV10", "program": "dft", "energy_above_hull_meV_per_atom": 54, "magnetic_order": "none"}, "notes_on_the_results": {"notes": ["On their own k-mesh, these sums have 0.25 states per eV and atom at the Fermi level."]}, "run_times": {"this_property": ["r²SCAN+rVV10 single point with band energies, 7 runs (17 atoms, 5×5×5 k-mesh): from 5 s (bands at 10 k-points) to 1.8 min (bands at 320 k-points) on 16 vCPUs, summing to 4.5 min.", "BoltzTraP2, band interpolation and Boltzmann transport, 4 runs (17 atoms, 6 bands): from 5 s (10 irreducible k-points) to 7 s (256 irreducible k-points) on 4 vCPUs (AMD EPYC), summing to 24 s.", "Together these used 73 vCPU-minutes."]}}